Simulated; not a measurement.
{"formula": "ZnTe", "space_group": "P6_3mc", "property": "Seebeck coefficient against doping and temperature", "of": {"carriers": "holes"}, "method": {"name": "Boltzmann equation at a constant relaxation time, on HSE06's bands with spin–orbit coupling, as our own script fitted them to its levels and r²SCAN's", "program": "The DFT code and BoltzTraP2 26.3.1"}, "notes": ["BoltzTraP2 interpolated the bands from 110 k-points that symmetry leaves distinct, and misses further points near the edges by about 1 meV.", "Each mass is that of one parabolic band with as many holes and the same conductivity or Seebeck coefficient.", "The values without an axis are for grains of all orientations side by side.", "While one sign of carrier conducts, the coefficient depends on how the relaxation time changes with energy, and not on its length. The second set of values has scattering in proportion to the density of states, which in doped crystals missed measurements by more, nearly always falling short, and sometimes had the wrong sign.", "Doping only moves the Fermi level in the static crystal's bands, which is crude at 10²¹ per cm³. Phonon drag and polarons are left out, and whether the crystal can be so doped or so heated isn't calculated.", "The remaining notes are on the crystal's structure and ground state.", "A real form can lie above another if it is made at high pressure or temperature. DFT can also misrank two forms, as r²SCAN puts rutile above anatase, and hcp Co above bcc.", "The gap in r²SCAN+rVV10 is typically 20 to 30% too narrow, by our tests.", "With spin–orbit coupling a gap in r²SCAN+rVV10 is usually too narrow, so it needn't be nearer the real one than the gap without."], "caution": "Some of these results are doubtful; see the notes after them.", "structure": {"cell": {"a": 4.288, "c": 7.065}, "sites": [["Zn", "2b", "1/3", "2/3", 0], ["Te", "2b", "1/3", "2/3", 0.3732]], "relaxed_in": "r²SCAN+rVV10", "starting_structure": "a measured one from the Crystallography Open Database"}, "values": {"net_doping_per_cm3": [1e+18, 1e+19, 1e+20, 1e+21], "seebeck_coefficient_microvolt_per_K": {"300 K": [393, 215, 100, 25], "600 K": [530, 337, 169, 50], "900 K": [598, 402, 217, 74]}, "seebeck_coefficient_with_scattering_by_density_of_states_microvolt_per_K": {"300 K": [300, 125, 55, 10], "600 K": [430, 241, 105, 21], "900 K": [509, 315, 149, 34]}, "seebeck_coefficient_by_axis_microvolt_per_K": {"a": {"300 K": [381, 203, 94, 25], "600 K": [517, 325, 162, 50], "900 K": [590, 394, 212, 75]}, "c": {"300 K": [452, 269, 117, 25], "600 K": [568, 372, 184, 50], "900 K": [620, 422, 229, 73]}}, "conductivity_over_relaxation_time_1e18_per_ohm_m_s": {"300 K": [0.06, 0.55, 4.6, 40], "600 K": [0.049, 0.48, 4.5, 40], "900 K": [0.046, 0.46, 4.4, 39]}, "conductivity_over_relaxation_time_by_axis_1e18_per_ohm_m_s": {"a": {"300 K": [0.075, 0.67, 4.9, 40], "600 K": [0.055, 0.54, 4.8, 40], "900 K": [0.049, 0.49, 4.6, 39]}, "c": {"300 K": [0.03, 0.31, 4.0, 40], "600 K": [0.037, 0.37, 4.1, 39], "900 K": [0.04, 0.4, 4.1, 38]}}, "fermi_level_below_the_valence_band_top_eV": {"300 K": [-0.05, 0.02, 0.13, 0.45], "600 K": [-0.17, -0.05, 0.1, 0.44], "900 K": [-0.32, -0.14, 0.06, 0.43]}, "conductivity_mass_in_electron_masses": {"300 K": [0.47, 0.51, 0.62, 0.7], "600 K": [0.57, 0.58, 0.62, 0.71], "900 K": [0.61, 0.62, 0.64, 0.73]}, "seebeck_mass_in_electron_masses": {"300 K": [0.46, 0.51, 0.78, 0.84], "600 K": [0.66, 0.68, 0.78, 0.84], "900 K": [0.75, 0.76, 0.8, 0.86]}, "highest_power_factor_over_relaxation_time_1e10_W_per_m_K2_s": {"300 K": 4.7, "600 K": 14, "900 K": 25}, "doping_at_that_power_factor_per_cm3": {"300 K": 1e+20, "600 K": 2e+20, "900 K": 3e+20}, "seebeck_coefficient_at_that_power_factor_microvolt_per_K": {"300 K": 89, "600 K": 121, "900 K": 134}, "with_a_coefficient_of_at_least_100_microvolt_per_K": {"highest_power_factor_over_relaxation_time_1e10_W_per_m_K2_s": {"300 K": 4.6}, "doping_at_that_power_factor_per_cm3": {"300 K": 1e+20}, "seebeck_coefficient_at_that_power_factor_microvolt_per_K": {"300 K": 100}}, "gap_of_these_bands_eV": 2.04}, "ground_state": {"method": "r²SCAN+rVV10", "program": "dft", "energy_above_hull_meV_per_atom": 6, "magnetic_order": "none"}, "notes_on_the_results": {"notes": ["The bands are r²SCAN's, corrected by a fit to HSE06's own levels at 49 k-points. Near the edges the fit misses a point that is left out of it by about 4 meV, on average.", "The bands have a gap of 2.04 eV, against a gap of 1.63 eV in r²SCAN with spin–orbit coupling.", "Within 0.3 eV of their top, the valence bands have maxima at Γ (one valley) and at Γ (one valley, 0.09 eV lower).", "The highest power factor is sought among the dopings of 10¹⁷ to 10²¹ per cm³ that give the coefficient the carriers' own sign, and leave the Fermi level within 0.5 eV of the gap. At 300 K its coefficient is under 100 μV/K in size, so the carriers' own conduction of heat would leave a poor thermoelectric.", "The remaining notes are on the crystal's structure and ground state.", "The crystal lies 6 meV per atom above another structure of this formula, a measured one (COD 1540181) in space group F-43m."], "on_the_method": {"known_error": "In our only tests with gaps over 1 eV in r²SCAN, on three oxides and TiCoSb, whose gaps reach 2.2 eV, it fell short of all 14 measured coefficients, typically by a third."}}, "run_times": {"this_property": ["r²SCAN single point, 2 runs (4 atoms): 5 s (108 k-points) and 8 s (486 k-points) on 4 vCPUs (AMD EPYC).", "r²SCAN single point with band energies, 2 runs (4 atoms, 108 k-points): 5 s (bands at 3 k-points) and 9 s (bands at 64 k-points) on 4 vCPUs (AMD EPYC).", "r²SCAN+SOC single point with band energies, 6 runs (4 atoms, 108 k-points): from 10 s (bands at 3 k-points) to 24 s (bands at 71 k-points) on 4 vCPUs (AMD EPYC), summing to 87 s.", "Gaussian-process model of a hybrid's correction to the bands, 3 runs: 1 s each on 4 vCPUs (Intel Xeon), summing to 3 s.", "HSE06+SOC single point with band energies, 2 runs (4 atoms, 75 k-points, light settings): 65 s (bands at 17 k-points) and 1.7 min (bands at 22 k-points) on 16 vCPUs.", "BoltzTraP2, band interpolation and Boltzmann transport (4 atoms, 12 bands, 110 irreducible k-points): 21 s on 4 vCPUs (Intel Xeon).", "BoltzTraP2, band interpolation and search for valleys (4 atoms, 12 bands, 110 irreducible k-points): 17 s on 4 vCPUs (Intel Xeon).", "Together these used 55 vCPU-minutes."]}}